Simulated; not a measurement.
{"formula": "Al7BN8", "space_group": "Cm", "property": "core-level binding energy in X-ray photoemission", "of": {"line": "N 1s"}, "method": {"name": "HSE06 without the valence electrons' spin–orbit coupling, with a core electron taken out of one atom in a supercell of 64 atoms, and the valence electrons relaxed (ΔSCF)", "program": "dft", "known_error": "In our tests without moments, this calculation in HSE06 missed 25 measured lines of B to Ti by 0.45 eV on average, mostly on the low side."}, "notes": ["The hole leaves the supercell charged. The DFT code adds 0.56 eV for its periodic images, with the electrons' permittivity of 4.3 to 4.4 that it gives in r²SCAN.", "Counted from the valence band's top, an energy tells as much of that top as of the atom's charge, and a spectrum that is counted from the Fermi level would lie higher.", "The sites of N are numbered as the structure lists them, and a value without a site is the mean over its atoms.", "The energies are the calculation's own, with no measured line to set their scale. In the supercell, the DFT code's search for a lower state of the electrons was off. Satellites, vibrations and surfaces are left out.", "The remaining notes are on the crystal's structure and ground state.", "The gap in r²SCAN is typically 20 to 30% too narrow, by our tests."], "values": {"binding_energy_from_the_valence_band_top_eV": 394.0, "binding_energy_from_the_valence_band_top_by_site_eV": {"N1": 393.8, "N2": 394.16, "N3": 394.21, "N4": 393.74, "N5": 394.18, "N6": 393.86}, "counted_from": "the valence band's top"}, "structure": {"cell": {"a": 9.765, "b": 6.091, "c": 7.182, "beta": 132.7}, "sites": [["Al", "2a", 0, 0, 0], ["Al", "2a", 0.0951, 0, 0.6771], ["Al", "2a", 0.5158, 0, 0.004], ["Al", "4b", 0.2637, 0.2519, 0.5113], ["Al", "4b", 0.3422, 0.2446, 0.1726], ["B", "2a", 0.5887, 0, 0.6741], ["N", "2a", 0.3235, 0, 0.0039], ["N", "2a", 0.4203, 0, 0.6709], ["N", "2a", 0.7938, 0, 0.9766], ["N", "2a", 0.9055, 0, 0.6749], ["N", "4b", 0.0727, 0.2707, 0.5221], ["N", "4b", 0.1504, 0.2458, 0.1743]], "relaxed_in": "r²SCAN", "starting_structure": "an ordered model of a disordered alloy, made by putting other elements into a structure from the Materials Project or the Crystallography Open Database and relaxing it with the learned potential PET-OMat"}, "ground_state": {"method": "r²SCAN", "program": "dft", "energy_above_hull_meV_per_atom": 136, "magnetic_order": "none"}, "notes_on_the_results": {"notes": ["The same calculation in plain r²SCAN gives a mean of 395.04 eV. Part of that difference is the core's own, and alike in all of the element's crystals."]}, "run_times": {"this_property": ["HSE06 single point (16 atoms, 32 k-points): 11 s on 16 vCPUs (AMD EPYC).", "r²SCAN DFPT permittivity and Born charges with their ground state (16 atoms, 4×4×4 k-mesh, 4×4×4 k-mesh for the density and further k-points of its own for the field's response): 9 s on 16 vCPUs (AMD EPYC).", "pydefect, image-charge correction: 1 s on 4 vCPUs (AMD EPYC).", "HSE06 ΔSCF core-level binding energy from a ground state and a spin-polarised core-hole run, 6 runs (64 atoms, 8 k-points): 5.6 to 13 min each on 16 vCPUs, summing to 51 min.", "r²SCAN single point (16 atoms, 32 k-points): 5 s on 4 vCPUs (AMD EPYC).", "r²SCAN ΔSCF core-level binding energy from a ground state and a spin-polarised core-hole run, 6 runs (64 atoms, 8 k-points): 29 to 39 s each on 16 vCPUs (AMD EPYC), summing to 3.4 min.", "Together these used 15 vCPU-hours."]}}